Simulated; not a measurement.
{"material": "amorphous Ge₂₃Sb₁₁Ag₁₀Te₅₆", "nominal_atomic_percent": {"Ag": 10.0, "Ge": 23.0, "Sb": 11.0, "Te": 56.0}, "how_its_cells_were_made": "The learned potential PET-MAD-S 1.6 cooled 6 melts of about 100 atoms (starting temperature 1000 to 1200 K) at 7.9 to 9.2 K/ps, under 1 GPa and with its pressure corrected to DFT's, to 45% of their starting temperature, and then to 300 K in a few ps. VASP, in r²SCAN+rVV10 without spin, then relaxed each glass's atoms and volume at 0 K. The melts were cooled under a load, which was chosen to bring six trial glasses near their measured densities. So fast a quench leaves more disorder than a real glass has, and the composition may really crystallise or unmix.", "cell": "Number 4 of 6. One cell's values scatter about the glass's.", "atoms_in_the_cell": {"Ag": 10, "Ge": 23, "Sb": 12, "Te": 57}, "structure": {"method": "A learned potential's quench, last relaxed in r²SCAN+rVV10 by our DFT code.", "cubic_cell_side_angstrom": 14.824, "positions_angstrom": {"Ag": [[6.3, 5.41, 2.78], [4.19, 1.04, 9.31], [2.63, 6.55, 3.0], [9.24, 2.77, 1.57], [8.31, 8.73, 4.88], [10.73, 6.02, 4.53], [13.92, 9.51, 14.75], [10.18, 10.3, 0.67], [13.49, 8.84, 7.83], [10.11, 12.6, 9.25]], "Ge": [[4.49, 11.56, 1.28], [8.57, 2.71, 12.21], [6.02, 8.3, 10.52], [2.07, 7.04, 6.5], [5.09, 7.67, 1.59], [11.24, 1.7, 5.06], [3.16, 9.78, 9.09], [11.19, 12.25, 6.57], [5.9, 0.1, 0.34], [9.6, 14.05, 14.11], [8.01, 9.14, 1.29], [2.37, 13.97, 2.47], [13.52, 13.25, 1.54], [4.14, 12.74, 6.96], [2.24, 14.61, 0.06], [1.77, 0.39, 6.27], [11.78, 9.01, 11.14], [5.77, 6.23, 5.16], [13.12, 5.46, 0.32], [8.2, 9.39, 11.34], [13.12, 3.76, 11.56], [6.12, 12.12, 9.58], [13.31, 11.09, 11.37]], "Sb": [[8.8, 13.81, 11.58], [9.44, 3.43, 9.71], [10.63, 10.41, 3.54], [7.58, 3.38, 5.78], [13.23, 2.69, 3.55], [2.81, 6.67, 13.38], [1.78, 1.44, 11.56], [0.99, 4.72, 5.72], [13.99, 8.73, 3.64], [14.79, 5.56, 10.38], [13.93, 13.2, 8.09], [6.06, 5.77, 9.37]], "Te": [[9.66, 0.59, 3.26], [5.1, 4.36, 11.8], [4.36, 4.21, 6.2], [12.22, 1.97, 9.9], [3.93, 8.14, 5.03], [6.97, 11.7, 12.13], [7.85, 13.19, 1.01], [3.92, 9.4, 11.7], [0.09, 7.22, 12.81], [6.05, 9.85, 3.02], [11.76, 8.42, 5.42], [10.4, 1.75, 13.85], [14.79, 14.06, 13.64], [6.92, 2.78, 8.53], [11.11, 0.08, 7.1], [8.76, 11.53, 5.33], [2.91, 3.42, 9.93], [12.39, 13.52, 10.68], [1.19, 1.09, 3.75], [7.67, 13.55, 8.12], [1.85, 11.46, 2.14], [6.69, 0.87, 12.06], [11.62, 12.4, 14.55], [6.73, 3.46, 0.82], [13.79, 4.45, 7.6], [3.43, 2.03, 13.95], [4.11, 13.31, 13.65], [11.38, 5.03, 13.03], [6.02, 9.8, 8.32], [7.62, 0.62, 5.16], [6.4, 8.37, 14.16], [14.62, 2.58, 13.34], [7.59, 4.9, 13.39], [0.09, 10.76, 9.35], [12.51, 0.9, 1.54], [4.95, 13.8, 2.84], [2.51, 8.37, 0.82], [4.37, 0.62, 6.48], [2.72, 7.1, 9.01], [0.75, 9.23, 6.05], [12.47, 6.92, 9.44], [3.69, 13.09, 9.68], [1.48, 12.64, 6.12], [9.97, 8.6, 13.11], [10.36, 3.87, 6.3], [2.51, 4.37, 0.51], [3.94, 4.06, 3.31], [11.34, 4.43, 2.3], [0.42, 11.21, 13.22], [8.6, 6.89, 2.66], [12.18, 7.92, 1.12], [14.73, 6.02, 3.39], [0.16, 1.13, 8.31], [8.67, 6.11, 10.44], [7.69, 6.81, 6.83], [12.75, 12.18, 4.24], [9.93, 9.84, 9.35]]}}, "density": {"method": "The volume that VASP's r²SCAN+rVV10 gave after the learned potential's quench.", "known_error": "It was about 4% under the measured density in 32 chalcogenide glasses and films.", "g_per_cm3": 5.85}, "thermal_conductivity": {"method": "Calculated by the harmonic theory of Allen and Feldman, in r²SCAN+rVV10 without spin, by our plane-wave PAW DFT code. That relaxed the cell's atoms again at its volume, to 0.003 eV/Å, and found its force constants by perturbation theory, at 420 eV and Γ. They were interpolated to 4×4×4 wavevectors. The long-ranged forces of the Born charges are left out in this cell, where the filled and empty levels at that k-point, which may be a defect's, lie within 0.5 eV, and the levels there are smeared by 0.05 eV. A mode's diffusivity sums its couplings to the others by the heat flux, and we gave that sum's delta function a Gaussian's standard deviation of 0.28 meV, which is four spacings of the lower half of the modes. The modes have Bose–Einstein statistics, and the structure is frozen at every temperature. Anharmonicity, the long free paths of sound waves, any electrons' heat and a film's interfaces are left out.", "known_error": "It usually reads low, and it failed its check on changes. For about 35 chalcogenide glasses and films at room temperature, it gave a median of about 0.75 of the measured value, and 0.6 to 1.15 for eight in ten. Most bulk selenides read about 0.7, as did Ge₂Sb₂Te₅, the best-measured film, while one laboratory's films and two Te-rich glasses mostly read high. It followed the changes among bulk Ge–Ga–Se glasses, but among like tellurides it did worse than assuming none. Other temperatures are unchecked, and many such glasses soften or crystallise below 600 K.", "cautions": ["Some of these results are doubtful; see the notes after them."], "at_300_k_w_per_m_k": 0.154, "along_x_y_and_z_at_300_k_w_per_m_k": [0.153, 0.153, 0.157], "by_temperature_w_per_m_k": {"100 K": 0.146, "150 K": 0.151, "200 K": 0.153, "250 K": 0.154, "300 K": 0.154, "400 K": 0.155, "500 K": 0.155, "600 K": 0.155}, "notes_on_the_results": {"cautions": ["In this cell, some interpolated modes away from Γ are imaginary, and are left out."]}}, "run_times": ["r²SCAN+rVV10 relaxation, perturbation theory and Allen–Feldman sums in our DFT code (102 atoms): 5,022 s on 16 vCPUs (AMD EPYC)."]}